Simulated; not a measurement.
{"formula": "MgTi2In3", "space_group": "P4/mmm", "property": "magnetic ground state among collinear orders", "method": {"name": "r²SCAN", "program": "dft", "known_error": "On metals with no moment on V to Ni or in an f shell in our tests, it told rightly whether a magnet has a net moment or is an antiferromagnet in 4 of 7, gave moments to 7 of 18 that have no magnetic order, and made weak magnets' moments several times too large. Its competing phases and elements may have used any of our builds. Put on one zero, their energies agreed within 0.13 meV per atom in nine of ten, but about one magnetic run in fifty ended in another state."}, "notes": ["The moments are spins alone, and a site's is that within a sphere whose radius is about 0.4 of its atom's shortest bond."], "caution": "Some of these results are doubtful; see the notes after them.", "values": {"magnetic_order": "antiferromagnetic", "kind_of_order_is_decided_in_this_method": true, "net_moment_μB_per_formula_unit": 0.0, "site_moments_μB": {"Ti": [0.46, -0.46]}, "list_of_orders": [{"order": "the ground state's order (spins opposed in none of the Ti–Ti pairs at 3.04 Å, all at 4.12 Å and all at 8.83 Å)", "energy_meV_per_magnetic_atom": -5.1}, {"order": "spins opposed in all of the Ti–Ti pairs at 3.04 Å, all at 4.12 Å and none at 8.83 Å", "energy_meV_per_magnetic_atom": -0.7}, {"order": "spins opposed in all of the Ti–Ti pairs at 3.04 Å, all at 4.12 Å and all at 8.83 Å", "energy_meV_per_magnetic_atom": -0.7}, {"order": "no moments", "energy_meV_per_magnetic_atom": 0}]}, "structure": {"cell": {"a": 3.04, "c": 13.005}, "sites": [["Mg", "1a", 0, 0, 0], ["Ti", "2g", 0, 0, 0.3404], ["In", "1d", 0.5, 0.5, 0.5], ["In", "2h", 0.5, 0.5, 0.1782]], "relaxed_in": "r²SCAN", "starting_structure": "a calculated one from the Alexandria database"}, "ground_state": {"method": "r²SCAN", "program": "dft", "energy_above_hull_meV_per_atom": 44}, "notes_on_the_results": {"notes": ["By their coarse meshes of k-points, the list's energies can be several meV off.", "Spins are parallel out to 3.04 Å, and opposed in all of the Ti–Ti pairs at 4.15 Å and in none at 4.30 Å. The spins form alternating (001) layers, 4.2 to 8.9 Å apart. Only some starts reach its moments, and DFT often gives such a metal moments that the real one lacks, so this one's may not be real.", "This is the lowest state found from 15 collinear starts. The list's distances and energies, per Ti, are from rougher runs with fewer k-points, on the structure relaxed from parallel spins. With the two compared states relaxed and with the full k-points, this state lies 6.4 meV per Ti below the state without moments. The list leaves out further states, from +0.1 up."]}}